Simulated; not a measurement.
{"step": "Rh(MeCp)(chd)* → Rh(cyclo[CH2CHCHCHCHCH])(MeCp)* + H*", "abbreviations": {"MeCp": "methylcyclopentadienyl, C6H7", "chd": "1,3-cyclohexadiene, C6H8"}, "face": "Rh(111)", "about": "Part of a network of reactions for the thermal atomic layer deposition of Rh on itself. The slab was cut from the crystal at rev-vdW-DF2's lattice (a = 3.811 Å), and is 6.6 Å thick, with its lowest 50% of atoms held. In rev-vdW-DF2's tests of this slab with Cl, CO and an adatom, a finer k-mesh than the energies' moved an energy of adsorption by up to 0.01 eV (0.6%), a wider cell (where the site was the same) by 0.04 eV (2.1%), and more held layers by 0.06 eV (3.0%), where the percentages are of those energies' mean size. The clean slab has no moment in rev-vdW-DF2, but r²SCAN+rVV10 has a magnetic state that is 3 meV an atom lower, which isn't used.", "method": "Plane-wave PAW DFT in our DFT code. rev-vdW-DF2 made the structures and vibrations, from starts that learned potentials proposed, and r²SCAN+rVV10, optB88-vdW and RPBE are single points on those structures. optB88-vdW is close kin to rev-vdW-DF2, so their agreement shows little, and RPBE has no dispersion, so it binds large fragments too weakly. A star marks what is adsorbed. Each fragment is alone in its cell on a clean face, where a film that grows is crowded and rough. Energies are electronic, with no zero-point energy unless they say so. The slab is Rh100, with its lowest 50 atoms held, in a cell of 1.57 nm² by 27.5 Å, with a dipole correction. Its k-mesh is 2×2 shifted for structures and 3×3 for energies, which are extrapolated from a Gaussian smearing of 0.2 eV. Each energy had a search for lower electronic states. rev-vdW-DF2's also tested for a magnet, and the other methods have spin only where it found one. Wavenumbers are with the slab held still, so by the reduced mass the stretch of a bond to one of its atoms is too low, by up to about half where that atom is much the lighter. Reactants and products are each at their lowest found, and apart, from runs that aren't among those timed here. For a metal complex that any cycle doses, a whole silane, H2, O2, O3 and N2O, that is only among the forms in which it lands from the gas. Free molecules and solids were relaxed in rev-vdW-DF2 too, in cells and meshes of their own, and each method has one cutoff for them and the slab. Atoms count as bonded within 1.22 times the sum of their covalent radii plus 0.1 Å, and hollows of different stacking aren't told apart.", "search": "The learned potential PET-MAD began 18 scans and 40 guesses with the bonds half made, and refined the lowest, which it also tried at 24 other places. Another learned potential climbed from 32 copies of the lowest tops. DFT tried 4 of the lowest paths, and a lower one may exist. Moves between sites and conformers are taken to be faster than the step. One calculator jumped between all these structures, which is the likely cause of any warning on its trajectory's energy.", "known_errors": ["Against 15 barriers of small molecules on Ru, Rh, Ir and NiAl, derived from measurements (three are those of functionals that match molecular beams, one of them RPBE), the mean absolute error was 0.41 eV (46% of the mean size) in rev-vdW-DF2, 0.50 (55%) in r²SCAN+rVV10, 0.35 (39%) in optB88-vdW and 0.16 (18%) in RPBE. On average rev-vdW-DF2 put the 7 from the gas 0.56 eV (77%) too low, the 5 splittings on the surface 0.29 eV (31%) too low and the 3 recombinations 0.28 eV (22%) too high. In rev-vdW-DF2, 29 differences between them of over 0.2 eV (0.87 on average) were 58% off, and 86% had the right sign. So rev-vdW-DF2 missed our pass mark (0.2 eV and 25%, with differences under 50% off and 85% right in sign). RPBE met it. Trends between faces are barely tested. No measured case had a halogen, a precursor or a large ligand, or was on Mo or a silicide.", "In all 26 whole reactions that were checked against tabulated enthalpies (of metal halides, carbonyls and RuO₄), all four methods put the way from the gaseous precursor to the film too far uphill, by a mean 1.6 to 1.9 eV a molecule (47% to 57% of the mean size). Their spread doesn't show this error, and how it's shared among the steps is unknown.", "A random 162 steps were searched again on PET-MAD alone, about three times as hard and from another seed. In rev-vdW-DF2 its top was over 0.1 eV lower (about 14% of a typical barrier) in 24, and that much higher in 11. Only 10 of the lower ones were converged saddles that lead to the products, and those were at most 0.5 eV lower.", "As a test of the program alone, VASP made r²SCAN+rVV10 single points on the same structures for 1099 steps of smaller fragments without spin. Its barriers differed from our DFT code's by a mean 0.004 eV (0.6% of their mean size), and by at most 0.03."], "outcome": "The top is a saddle that was converged on DFT's forces, with a negative curvature along its mode. DFT relaxations from its two sides gave the structures before and after it. Those could stop at 0.05 eV/Å, so either may be a shelf and no true minimum.", "top_above_the_reactants_eV": {"rev-vdW-DF2": 0.72, "r²SCAN+rVV10": 0.77, "optB88-vdW": 0.74, "RPBE": 0.61, "range": "0.16 eV, 23% of their mean size (0.05 eV without RPBE)"}, "top_above_the_free_molecule_eV": {"rev-vdW-DF2": -0.63, "r²SCAN+rVV10": -0.96, "optB88-vdW": -0.63, "RPBE": 1.12, "range": "2.08 eV, 249% of their mean size (0.33 eV without RPBE)", "signs": "differ, but only by RPBE's"}, "reaction_energy_eV": {"rev-vdW-DF2": -2.38, "r²SCAN+rVV10": -2.69, "optB88-vdW": -2.24, "RPBE": -0.91, "range": "1.78 eV, 87% of their mean size (0.45 eV without RPBE)", "signs": "agree"}, "rates": {"about": "By transition-state theory, at kT/h over the highest in free energy of the top and the two sides, with no tunnelling, diffusion or count of equivalent paths. Where two fragments meet, a constant is per site, and is to be multiplied by both coverages. The adsorbate's atoms vibrate harmonically on a rigid slab, with imaginary modes and those under 50 cm⁻¹ raised to that, which understates the entropy of what is loosely bound.", "°C": [200, 300, 400], "forward": {"rev-vdW-DF2_zero_point_change_to_the_top_eV": -0.13, "rev-vdW-DF2_prefactor_over_the_top_at_300_°C_per_s": "4.0e+12", "log10_rate_constant_per_s": {"rev-vdW-DF2": [6.3, 7.4, 8.2], "r²SCAN+rVV10": [5.7, 7.0, 7.8], "optB88-vdW": [6.1, 7.3, 8.1], "RPBE": [7.5, 8.4, 9.1], "range": [1.8, 1.4, 1.3], "range_without_RPBE": [0.6, 0.4, 0.4]}}, "backward": {"rev-vdW-DF2_zero_point_change_to_the_top_eV": 0.08, "rev-vdW-DF2_prefactor_over_the_top_at_300_°C_per_s": "9.0e+14", "log10_rate_constant_per_s": {"rev-vdW-DF2": [-18.9, -13.0, -8.8], "r²SCAN+rVV10": [-22.9, -16.2, -11.5], "optB88-vdW": [-17.6, -11.9, -7.8], "RPBE": [-2.1, 1.0, 3.1], "range": [20.8, 17.2, 14.6], "range_without_RPBE": [5.3, 4.3, 3.7]}}, "from_the_gas": {"about": "Of an ideal gas that is trapped at every collision, and then either leaves or takes this step, on 15 sites a nm².", "collisions_per_site_and_s_at_10_Pa": [5000.0, 4500.0, 4200.0], "log10_chance_per_collision": {"rev-vdW-DF2": [0.0, 0.0, 0.0], "r²SCAN+rVV10": [0.0, 0.0, 0.0], "optB88-vdW": [0.0, 0.0, 0.0], "RPBE": [-15.3, -13.4, -12.0], "range": [15.3, 13.4, 12.0], "range_without_RPBE": [0.0, 0.0, 0.0]}}}, "in_rev-vdW-DF2": {"apart": {"Rh(MeCp)(chd)*": "C to 1 Rh (×4)", "Rh(cyclo[CH2CHCHCHCHCH])(MeCp)*": "Rh to 4 Rh; C to 1 Rh (×8)", "H*": "H to 3 Rh"}, "along_the_path": {"before": {"eV_against_the_top_on_the_structures_mesh": -0.47, "parting_C21–H22_Å": 1.13, "bonded": "C to 1 Rh; H to 1 Rh"}, "top": {"eV_against_the_top_on_the_structures_mesh": 0.0, "parting_C21–H22_Å": 1.48, "bonded": "C to 1 Rh (×2); H to 1 Rh"}, "after": {"eV_against_the_top_on_the_structures_mesh": -0.65, "parting_C21–H22_Å": 2.5, "bonded": "C to 1 Rh (×2); H to 3 Rh"}}, "at_the_top": {"bonds_to_the_slab_Å": {"C17–Rh(s)": [2.27], "C21–Rh(s)": [2.38], "H22–Rh(s)": [1.68]}, "own_bonds_Å": {"Rh1–C6": 2.27, "C2–C6": 1.5, "Rh1–C7": 2.19, "C6–C7": 1.44, "Rh1–C9": 2.2, "C7–C9": 1.43, "Rh1–C11": 2.2, "C9–C11": 1.43, "Rh1–C13": 2.26, "C6–C13": 1.43, "C11–C13": 1.44, "Rh1–C15": 2.13, "Rh1–C17": 2.12, "C15–C17": 1.45, "Rh1–C19": 2.19, "C17–C19": 1.46, "C19–C21": 1.48, "C21–C24": 1.53, "Rh1–C27": 2.2, "C15–C27": 1.43, "C24–C27": 1.51}, "bader_charge_e": 0.17, "bader_charges_e": {"Rh1": 0.48, "C2": 0.04, "C6": -0.05, "C7": -0.1, "C9": -0.1, "C11": -0.09, "C13": -0.09, "C15": -0.1, "C17": -0.19, "C19": -0.09, "C21": -0.07, "C24": 0.06, "C27": -0.08}, "work_function_eV": {"clean": 5.42, "with_it": 4.15}, "d_band_centre_of_the_bonded_atoms_when_clean_eV": -1.77, "largest_move_of_a_slab_atom_Å": 0.12, "wavenumbers_cm-1": "835i 16 27 36 45 67 83 93 130 141 162 184 239 298 308 323 347 359 370 393 452 504 511 563 565 585 591 614 766 778 789 803 814 833 851 861 872 874 884 909 936 956 960 962 1008 1015 1021 1029 1040 1075 1108 1123 1170 1215 1219 1250 1267 1308 1323 1348 1356 1362 1370 1374 1392 1419 1430 1443 1463 1670 2723 2734 2933 2937 2955 2984 2990 3014 3050 3072 3124 3131 3142 3156", "structure_Å": "Rh1 0.00 0.00 4.39; C2 0.17 3.34 4.62; H3 -0.82 3.48 4.15; H4 0.93 3.41 3.83; H5 0.33 4.19 5.31; C6 0.25 2.04 5.35; C7 1.43 1.23 5.51; H8 2.41 1.48 5.12; C9 1.10 0.08 6.30; H10 1.79 -0.70 6.63; C11 -0.31 0.14 6.57; H12 -0.88 -0.59 7.13; C13 -0.82 1.36 6.01; H14 -1.85 1.69 6.05; C15 -1.39 -0.64 2.92; H16 -2.40 -0.22 2.92; C17 -0.30 0.07 2.29; H18 -0.41 1.16 2.05; C19 1.01 -0.53 2.52; H20 1.90 0.10 2.35; C21 1.18 -1.99 2.49; H22 1.57 -2.88 1.37; H23 2.17 -2.25 2.90; C24 0.03 -2.76 3.14; H25 -0.43 -3.48 2.42; H26 0.42 -3.38 3.97; C27 -1.02 -1.80 3.66; H28 -1.79 -2.25 4.29; Rh(s) -0.35 0.45 0.06; Rh(s) 1.03 -1.90 0.12"}}, "notes": ["Rh(MeCp)(chd)* is taken as it lands from the gas, with no full bond from its Rh to the slab. A form with one may be much lower, and may be the one in which it lands on another face.", "Whatever has over nine atoms other than H is in a wider cell than the rest. Each energy is taken against its own cell's clean slab.", "In RPBE the reactant lies above the free molecule at this structure, so that method's rates here mean little."], "doubts": ["Some of these results are doubtful; see the notes after them."], "notes_on_the_results": {"doubts": ["Rh(cyclo[CH2CHCHCHCHCH])(MeCp)* has a ring that lies on the slab, and holds its Rh by only one carbon, so it's well on the way to splitting."]}, "run_times": ["a search for a fragment's poses with the learned potential PET-MAD (128 atoms): 1,132 s on 16 vCPUs (AMD EPYC).", "a search for a step's saddles with the learned potential PET-MAD (128 atoms): 2,730 s on 16 vCPUs (AMD EPYC).", "rev-vdW-DF2 search for a saddle and its ends in our DFT code, with the learned potential PET-MAD choosing the steps, 2 runs (128 atoms): 2,871 to 2,947 s each on 16 vCPUs (AMD EPYC, Intel Xeon).", "rev-vdW-DF2 relaxation of a slab in our DFT code (100 atoms): 59 s on 16 vCPUs (AMD EPYC).", "rev-vdW-DF2 single point on a slab in our DFT code, with a search for lower electronic states, 3 runs (100 to 128 atoms): 39 to 1,094 s each on 16 vCPUs (AMD EPYC).", "r²SCAN+rVV10 single point on a slab in our DFT code, with a search for lower electronic states, 2 runs (100 to 128 atoms): 298 to 541 s each on 16 vCPUs (AMD EPYC).", "optB88-vdW single point on a slab in our DFT code, with a search for lower electronic states, 2 runs (100 to 128 atoms): 86 to 171 s each on 16 vCPUs (AMD EPYC).", "RPBE single point on a slab in our DFT code, with a search for lower electronic states, 2 runs (100 to 128 atoms): 68 to 111 s each on 16 vCPUs (AMD EPYC).", "searches for saddles and their ends with a learned potential, and not DFT (128 atoms): 17 s on one shared H100.", "rev-vdW-DF2 force constants of an adsorbate by finite differences in our DFT code, 5 runs (128 atoms): 1,160 to 5,664 s each on 16 vCPUs (AMD EPYC, Intel Xeon)."]}